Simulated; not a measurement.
{"formula": "Cs2RbK3Br6", "space_group": "C2/m", "property": "refractive index and optical absorption", "method": {"name": "r²SCAN+rVV10 by independent particles, moved to HSE06's gap, without excitons, local fields, phonons or spin–orbit coupling", "program": "dft", "known_error": "In our tests on 54 crystals with direct gaps over 1.2 eV, it missed the refractive index measured below the gap by 3% on average, while Abbe numbers were about a quarter too high, and absorption near the edge was often only half the measured."}, "notes": ["The onsets rest on HSE06's gap, which is too narrow in such halides, and leave out excitons, which lower a real edge and so take back part of that error. In our tests on five, that gap lay from 1.5 eV under the measured edge of absorption to 0.3 above it.", "The remaining notes are on the crystal's structure and ground state.", "The gap of a halide in r²SCAN+rVV10 is typically 25 to 35% too narrow, by our tests."], "caution": "Some of these results are doubtful; see the notes after them.", "values": {"refractive_index_at_long_wavelengths": 1.62, "electronic_permittivity": 2.62, "refractive_index_at_589_nm": 1.64, "birefringence_at_long_wavelengths": 0.003, "birefringence_at_589_nm": 0.004, "abbe_number": 38, "onset_of_direct_absorption_at_1_per_μm_eV": 5.57, "onset_above_band_gap_eV": 0.02, "onset_of_direct_absorption_at_10_per_μm_eV": 6.38, "direct_absorption_at_589_nm_per_μm": 0, "efficiency_of_an_ideal_solar_cell_0.5_μm_thick_by_direct_absorption_percent": 0.0}, "structure": {"cell": {"a": 21.093, "b": 4.79, "c": 9.708, "beta": 104.15}, "sites": [["Cs", "4i", 0.3334, 0, 0.6654], ["Rb", "2a", 0, 0, 0], ["K", "2c", 0, 0, 0.5], ["K", "4i", 0.333, 0, 0.1633], ["Br", "4i", 0.1598, 0, 0.6019], ["Br", "4i", 0.1692, 0, 0.0672], ["Br", "4i", 0.4939, 0, 0.254]], "relaxed_in": "r²SCAN+rVV10", "starting_structure": "a calculated one from the Alexandria database"}, "ground_state": {"method": "r²SCAN+rVV10", "program": "dft", "energy_above_hull_meV_per_atom": 25, "magnetic_order": "none"}, "notes_on_the_results": {"notes": ["Every transition is moved up by 0.67 eV, which makes the least direct gap 5.54 eV, as in HSE06. That is also its band gap.", "The transition across r²SCAN+rVV10's least direct gap, at Γ, is allowed: its Kane energy 2|p|²/m is 6.83 eV, as a mean over polarisations. That is summed over the 3 transitions within about 0.03 eV of the lowest.", "The polarisations' onsets lie close together: their spread, from where one reaches 1 per μm to where all do, is 0.02 eV.", "Up to 13 eV, the mean ε₂, smoothed by 0.1 eV, has peaks of 3.6 at 8.2 eV and 3.8 at 9.9 eV.", "Spin–orbit coupling, which is left out, narrows the least direct gap by 0.17 eV, and may move the onsets by as much."]}, "run_times": {"this_property": ["HSE06 single point with band energies (12 atoms, 15 k-points, bands at 5 k-points): 11 s on 16 vCPUs (AMD EPYC).", "r²SCAN+rVV10 single point with independent-particle optics (12 atoms, 36 k-points, 128 bands, k·p interpolation between the k-points): 63 s on 4 vCPUs (Intel Xeon).", "r²SCAN+rVV10 single point with independent-particle optics (12 atoms, 36 k-points, 1 k-point for the optics, 42 empty bands): 36 s on 4 vCPUs (Intel Xeon).", "Together these used 9.5 vCPU-minutes."]}}